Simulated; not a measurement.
{"formula": "SnGeSe2", "space_group": "R3m", "property": "orbital make-up of the electronic states", "method": {"name": "r²SCAN+rVV10, with Löwdin's projections of the states", "program": "our DFT code", "known_error": "In our tests on 61 crystals, our DFT code and VASP agreed within 0.05 eV on a centre and 1 point on a share nine times in ten, but another choice of orbitals often changes a share by 10 to 60% of itself, and typically moves a centre by 0.1 eV, or by 0.3 for an early metal's d and 0.7 for a metal's p."}, "notes": ["Our DFT code projects the states on free atoms' orbitals, made orthogonal by Löwdin's method, and our own script averages over energy, so counts and shares are approximate.", "A shell's centre is the mean energy of the middle 80% of its filled states, over all its element's atoms, and its marks are the means around their 10% and 90% points. Its count includes its share of the bonds, so a formally empty shell has one too.", "Energies are from the valence-band top, and states are counted down to −17 eV. A shell may have gaps between its marks, so its centre is a mean and needn't be a level. Weight in a distant band can pull a mark far out, and the centre too.", "The shares of the highest filled and the lowest empty state are means over any states that are degenerate with them. Those within 0.3 eV can differ, since a flatter band nearby can outweigh that state.", "The rest of the states lies in shells that aren't named, such as most elements' outer s, or in no orbital, as between the atoms.", "These states are calculated without spin–orbit coupling, which would split Se 4p and Sn 5p, and could mix or swap the make-up of the band edges."], "caution": "The crystal's structure or ground state is in some doubt; see the notes after the results.", "structure": {"cell": {"a": 3.911, "c": 24.044}, "sites": [["Sn", "3a", 0, 0, 0], ["Ge", "3a", 0, 0, 0.1741], ["Se", "3a", 0, 0, 0.6009], ["Se", "3a", 0, 0, 0.786]], "relaxed_in": "r²SCAN+rVV10", "starting_structure": "a calculated one from the Alexandria database"}, "values": {"filled_shells": {"Sn 5s": {"electrons_per_atom": 1.8, "centre_eV": -6.61, "lower_mark_eV": -9.8, "upper_mark_eV": -1.8}, "Sn 5p": {"electrons_per_atom": 1.9, "centre_eV": null, "lower_mark_eV": null, "upper_mark_eV": -1.6}, "Ge 4s": {"electrons_per_atom": 1.9, "centre_eV": -7.43, "lower_mark_eV": -11.2, "upper_mark_eV": -1.4}, "Ge 4p": {"electrons_per_atom": 2.0, "centre_eV": null, "lower_mark_eV": null, "upper_mark_eV": -1.7}, "Se 4p": {"electrons_per_atom": 4.4, "centre_eV": -3.75, "lower_mark_eV": -7.4, "upper_mark_eV": -1.6}}, "shares_within_0.3_eV_of_the_valence_band_top_percent": {"Se 4p": 57, "Ge 4s": 18, "Sn 5s": 11, "Ge 4p": 6, "Sn 5p": 3, "the rest": 5}, "shares_within_0.3_eV_of_the_conduction_band_bottom_percent": {"Sn 5p": 45, "Ge 4p": 20, "Se 4p": 18, "Sn 5s": 2, "Ge 4s": 1, "the rest": 14}, "shares_of_the_highest_filled_state_percent": {"Se 4p": 58, "Ge 4s": 20, "Sn 5s": 12, "Ge 4p": 4, "Sn 5p": 1, "the rest": 5}, "shares_of_the_lowest_empty_state_percent": {"Sn 5p": 48, "Ge 4p": 22, "Se 4p": 13, "Sn 5s": 1, "the rest": 15}}, "ground_state": {"method": "r²SCAN+rVV10", "program": "our DFT code", "energy_above_hull_meV_per_atom": 84, "magnetic_order": "none"}, "notes_on_the_results": {"notes": ["Part of Sn 5p lies far down, among the s bands, which pull its lower mark down to −12.4 eV, and can pull its centre too, which comes out at −4.29 eV, so neither is given as a value.", "Part of Ge 4p lies far down, among the s bands, which pull its lower mark down to −12.9 eV, and can pull its centre too, which comes out at −4.60 eV, so neither is given as a value.", "The remaining notes are on the crystal's structure and ground state.", "Another structure of this formula, one from the Materials Project in space group Pmc2_1, lies 62 meV per atom below the crystal.", "In r²SCAN+rVV10, a gap as narrow as this crystal's is often half the real one, or less."]}, "run_times": {"this_property": ["Our DFT code, r²SCAN+rVV10 single point with density of states (4 atoms, 9×9×9 k-mesh, 17×17×17 k-mesh for the density of states): 30 s on 16 vCPUs (Intel Xeon)."]}}